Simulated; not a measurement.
{"material": "amorphous Si₆₅N₂₉O₆ at 2.577 g/cm³", "family": "covalent amorphous films", "design": {"base": "Si", "second": "O", "second_percent": 6, "third": "N", "third_percent": 29, "fourth": null, "fourth_percent": 0, "packing": 98}, "nominal_atomic_percent": {"N": 29.0, "O": 6.0, "Si": 65.0}, "method": "One cell of this glass, which learned potentials quenched from the melt and DFT then relaxed. One cell's values scatter about the glass's. Springs hindered gas molecules from forming while it was hot, and where there is Si they also hinder any O from bonding to C or H. The density is an input. So fast a quench leaves far more dangling bonds than a real film has, and the composition may really crystallise or unmix. VASP then calculated the cells in r²SCAN+rVV10 at one k-point, without spin. A cell counts as relaxed if no force is over 0.15 eV/Å. A learned potential proposes how the ions follow a strain or a field, and directions in which it slides are pinned. That can leave one cell's modulus a fifth too high. The moduli are Voigt's averages, an upper bound. Neighbours are counted within 0.4 Å of the sum of their covalent radii but not across four-membered rings, and their means are over the atoms other than hydrogen. The mean bond length averages each kind of bond's median, and leaves out bonds to hydrogen. The formation energy is from the elements' crystals and molecules, whose runs had their own cutoff and k-meshes, with no correction. The electrons' responses are plain r²SCAN's. The spectrum is of independent electrons on a finer mesh, with the empty bands raised by HSE06's shift. The index is at 633 nm, from ε∞ in a finite field, with that spectrum's dispersion. A defect's absorption can pull a cell's index below √ε∞.", "check_against_measurements": {"summary": "Against measurements on deposited films, at their measured densities, this method's mean error, and its root-mean-square error in a change, were: Young's modulus 15% high and 31% (9 cases, and 4 with no value); index 31% high and 76% (10 cases, and 7 with no value); dielectric constant κ 4% low and 23% (13 cases, and 1 with no value). Over amorphous materials of all sorts, they were 1% high and 2% for 50 bond lengths, and 1% high and 13% for 53 coordination numbers. The index did no better than predicting no change. No formation energy or thermal conductivity was compared.", "properties": {"Young's modulus": {"bar": "missed, with an error in a change of 31%, against a bar of 22% and 143% for predicting no change", "least_change_taken_as_resolved": "37%"}, "dielectric constant κ": {"bar": "missed, with an error in a change of 23%, against a bar of 15% and 40% for predicting no change", "least_change_taken_as_resolved": "27%"}, "mean bond length": {"bar": "missed, with an error in a change of 2.7% among films, against a bar of 2% and 22% for predicting no change", "least_change_taken_as_resolved": "4%"}, "mean coordination number": {"bar": "missed, with an error in a change of 13% (15% among films), against a bar of 10% and 69% for predicting no change", "least_change_taken_as_resolved": "17%"}}, "failed": {"refractive index": "an error in a change of 76%, against a bar of 3.5% and 18% for predicting no change"}}, "atoms_in_the_cell": {"N": 28, "O": 6, "Si": 63}, "density_g_per_cm3": 2.577, "youngs_modulus_gpa": 152.137, "mean_coordination": 3.567, "mean_bond_length_angstrom": 2.023, "formation_energy_ev_per_atom": -0.626, "pressure_gpa": -0.68, "bulk_modulus_gpa": 96.043, "shear_modulus_gpa": 61.544, "hse06_gap_between_levels_at_gamma_ev": 0.5, "failures": ["It gave no response to a field. Its ε∞ was very uneven or far too large, as a level in the gap can make it, and is left out."], "structure_from_the_learned_potential": {"cubic_cell_side_angstrom": 11.331, "positions_angstrom": {"N": [[0.686, 8.11, 2.097], [1.35, 10.563, 3.157], [9.143, 8.345, 1.057], [7.741, 7.093, 7.825], [1.672, 1.022, 5.42], [7.689, 7.801, 5.049], [7.526, 6.39, 2.219], [8.819, 4.211, 7.662], [1.842, 2.687, 10.206], [7.899, 5.187, 4.737], [0.691, 10.203, 7.087], [9.529, 9.081, 6.643], [11.058, 1.574, 7.227], [7.264, 6.815, 10.7], [0.328, 8.514, 4.879], [0.874, 4.532, 2.949], [10.628, 3.323, 9.429], [10.565, 5.998, 0.986], [10.056, 6.523, 6.298], [11.228, 3.235, 0.812], [9.688, 6.077, 9.565], [0.928, 5.292, 10.407], [9.834, 6.997, 3.513], [9.261, 4.141, 2.605], [10.592, 4.168, 5.148], [10.637, 11.16, 5.004], [0.992, 0.573, 0.506], [0.548, 1.78, 2.976]], "O": [[7.356, 10.041, 3.525], [7.203, 10.234, 6.235], [4.842, 6.796, 3.603], [2.805, 8.388, 3.929], [5.261, 9.076, 4.922], [4.819, 9.146, 2.409]], "Si": [[5.792, 9.765, 9.253], [7.701, 4.645, 1.881], [9.106, 3.958, 4.3], [8.564, 10.407, 7.219], [4.652, 5.339, 4.384], [3.771, 3.297, 1.451], [4.854, 1.187, 5.605], [0.73, 5.019, 4.592], [9.111, 0.497, 1.033], [1.304, 8.884, 3.522], [1.53, 9.307, 8.333], [9.814, 0.839, 6.228], [3.821, 7.583, 11.229], [1.727, 8.674, 0.702], [2.594, 7.162, 7.745], [6.232, 6.213, 7.878], [5.858, 11.226, 0.48], [0.103, 3.169, 7.865], [10.801, 4.528, 1.868], [2.009, 10.884, 1.56], [6.886, 9.317, 4.917], [10.935, 9.673, 5.88], [7.447, 1.475, 10.861], [4.402, 8.343, 3.741], [1.167, 0.558, 7.027], [8.158, 6.657, 3.832], [4.736, 3.482, 8.805], [2.767, 0.037, 8.669], [7.638, 3.82, 11.009], [11.203, 1.588, 1.37], [10.396, 7.427, 1.937], [10.945, 6.958, 4.854], [8.221, 2.094, 5.194], [4.026, 5.212, 11.106], [8.391, 7.255, 9.427], [6.193, 5.448, 10.177], [2.403, 3.242, 8.61], [9.259, 4.37, 9.359], [4.581, 7.738, 8.889], [8.167, 9.616, 9.448], [6.448, 4.966, 5.822], [1.831, 3.055, 2.943], [7.232, 0.001, 2.476], [2.804, 5.186, 5.854], [8.712, 7.577, 6.495], [6.354, 1.676, 3.893], [6.442, 1.843, 8.702], [7.548, 7.558, 0.933], [5.518, 8.854, 0.934], [9.553, 9.726, 0.014], [10.193, 4.816, 6.718], [2.344, 5.466, 9.407], [5.008, 0.167, 7.865], [2.866, 2.153, 4.956], [4.315, 3.4, 6.485], [3.878, 0.95, 1.003], [5.623, 3.707, 2.877], [0.207, 8.744, 10.294], [10.993, 6.423, 10.653], [0.489, 3.625, 10.605], [7.494, 3.226, 7.069], [2.233, 1.102, 10.7], [0.666, 0.485, 4.123]]}}, "structure_relaxed_by_dft": {"cubic_cell_side_angstrom": 11.331, "positions_angstrom": {"N": [[0.69, 8.117, 2.109], [1.337, 10.577, 3.162], [9.142, 8.346, 1.038], [7.731, 7.086, 7.85], [1.634, 1.028, 5.422], [7.688, 7.794, 5.072], [7.542, 6.383, 2.226], [8.835, 4.231, 7.661], [1.842, 2.681, 10.21], [7.908, 5.187, 4.75], [0.669, 10.211, 7.103], [9.522, 9.068, 6.674], [11.027, 1.569, 7.232], [7.266, 6.811, 10.718], [0.314, 8.527, 4.883], [0.872, 4.518, 2.962], [10.642, 3.345, 9.428], [10.594, 6.008, 0.993], [10.06, 6.523, 6.294], [11.216, 3.238, 0.811], [9.696, 6.08, 9.584], [0.958, 5.297, 10.402], [9.827, 7.018, 3.508], [9.267, 4.154, 2.618], [10.61, 4.176, 5.167], [10.605, 11.162, 5.018], [0.998, 0.591, 0.528], [0.526, 1.777, 2.968]], "O": [[7.364, 10.02, 3.549], [7.196, 10.227, 6.258], [4.829, 6.818, 3.541], [2.801, 8.412, 3.949], [5.257, 9.058, 4.95], [4.814, 9.192, 2.441]], "Si": [[5.732, 9.945, 9.329], [7.716, 4.648, 1.879], [9.116, 3.959, 4.32], [8.555, 10.389, 7.248], [4.716, 5.375, 4.351], [3.784, 3.223, 1.439], [4.862, 1.244, 5.507], [0.737, 5.03, 4.597], [9.113, 0.482, 1.028], [1.295, 8.901, 3.536], [1.531, 9.312, 8.329], [9.779, 0.827, 6.246], [3.85, 7.52, 11.295], [1.761, 8.65, 0.728], [2.603, 7.154, 7.756], [6.184, 6.25, 7.928], [5.825, 11.116, 0.311], [0.084, 3.151, 7.859], [10.806, 4.533, 1.869], [2.019, 10.889, 1.566], [6.885, 9.304, 4.943], [10.916, 9.676, 5.893], [7.433, 1.468, 10.905], [4.395, 8.363, 3.753], [1.152, 0.569, 7.032], [8.162, 6.661, 3.843], [4.684, 3.22, 8.731], [2.78, 0.058, 8.653], [7.639, 3.813, 11.005], [11.169, 1.582, 1.363], [10.394, 7.442, 1.931], [10.941, 6.967, 4.84], [8.211, 2.1, 5.189], [4.043, 5.166, 11.095], [8.398, 7.26, 9.452], [6.209, 5.438, 10.181], [2.356, 3.213, 8.587], [9.263, 4.372, 9.363], [4.57, 7.825, 8.931], [8.127, 9.619, 9.455], [6.451, 5.013, 5.826], [1.811, 3.035, 2.923], [7.189, 11.241, 2.417], [2.824, 5.279, 5.833], [8.705, 7.565, 6.518], [6.397, 1.663, 3.833], [6.597, 1.81, 8.657], [7.539, 7.563, 0.953], [5.541, 8.849, 0.992], [9.559, 9.732, 11.318], [10.219, 4.832, 6.736], [2.382, 5.43, 9.397], [5.011, 0.257, 7.764], [2.856, 2.116, 4.925], [4.275, 3.447, 6.443], [3.897, 0.868, 0.968], [5.645, 3.692, 2.847], [0.237, 8.745, 10.315], [11.021, 6.421, 10.66], [0.5, 3.626, 10.612], [7.506, 3.277, 7.058], [2.228, 1.096, 10.699], [0.627, 0.486, 4.126]]}}, "run_times": ["melt and quenches on learned NEPs in LAMMPS, and an anneal on PET-MAD-S 1.6, 6 runs (97 to 103 atoms): 4,252 to 5,616 s each on 4 vCPUs (AMD EPYC).", "r²SCAN+rVV10 relaxation in VASP, 6 runs (97 to 103 atoms): 368 to 1,013 s each on 16 vCPUs (AMD EPYC, Intel Xeon).", "r²SCAN response to a field in VASP, 4 runs (97 to 103 atoms): 1,818 to 2,757 s each on 16 vCPUs (AMD EPYC).", "r²SCAN response to a field in VASP (again, by damped steps, as the Born charges had missed their sum rule) (97 atoms): 7,304 s on 16 vCPUs (AMD EPYC).", "r²SCAN+rVV10 force constants in VASP, 4 runs (97 to 103 atoms): 505 to 644 s each on 16 vCPUs (AMD EPYC, Intel Xeon).", "r²SCAN+rVV10 elastic constants in VASP, 6 runs (97 to 103 atoms): 502 to 1,571 s each on 16 vCPUs (AMD EPYC, Intel Xeon).", "HSE06 levels in VASP, 4 runs (97 to 103 atoms): 68 to 137 s each on 16 vCPUs (AMD EPYC, Intel Xeon).", "r²SCAN optical spectrum in VASP, 4 runs (97 to 103 atoms): 257 to 1,072 s each on 16 vCPUs (AMD EPYC, Intel Xeon)."]}